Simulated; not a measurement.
{"formula": "Mo3Te4Se2", "space_group": "P3m1", "property": "electronic permittivity and Born charges", "method": {"name": "HSE06 perturbation theory, with the ions held, on the structure from r²SCAN+rVV10", "program": "dft", "known_error": "In our tests of HSE06 on 19 crystals without moments, the electronic permittivity was typically 2% from the measured one, and at worst 35% too low."}, "notes": ["The structure's stability wasn't tested in HSE06.", "The values leave out spin–orbit coupling."], "caution": "Some of these results are doubtful; see the notes after them.", "structure": {"cell": {"a": 3.457, "c": 21.417}, "sites": [["Mo", "1a", 0, 0, 0], ["Mo", "1a", 0, 0, 0.3479], ["Mo", "1b", "1/3", "2/3", 0.6648], ["Te", "1a", 0, 0, 0.5795], ["Te", "1a", 0, 0, 0.7501], ["Te", "1b", "1/3", "2/3", 0.0853], ["Te", "1b", "1/3", "2/3", 0.9147], ["Se", "1b", "1/3", "2/3", 0.2728], ["Se", "1b", "1/3", "2/3", 0.4232]], "relaxed_in": "r²SCAN+rVV10", "starting_structure": "a calculated one from the Alexandria database"}, "values": {"electronic_permittivity": null, "refractive_index": null, "principal_refractive_indices": null, "birefringence": null, "reflectance_below_the_gap": null, "electronic_polarisability_Å3_per_formula_unit": null, "electronic_permittivity_tensor": null, "born_charges_e": null}, "ground_state": {"method": "r²SCAN+rVV10", "program": "dft", "energy_above_hull_meV_per_atom": 38, "magnetic_order": "none"}, "notes_on_the_results": {"notes": ["The numbers that follow are only as calculated, and are too unsure to count as results. The response to a field didn't converge with the k-points of our usual mesh, and no finer one was run.", "Electronic permittivity ε∞, with the ions held: 16.93 in the plane of a and b and 6.42 along c, with a mean of 13.42. Well below the gap and above the vibrations, the mean gives a refractive index of 3.664, and the birefringence is 1.580, with the lower index for a field along c.", "Born charges in e, as means over directions, with their range over an element's sites: Mo −2.53 to −1.41, Te +1.25 to +1.26, Se +0.70 to +0.73.", "Where the gap without exact exchange is narrow or closed, as it is here, HSE06's electronic permittivity can be far off.", "The remaining notes are on the crystal's structure and ground state.", "In a separate calculation of its elastic constants at 0 K, a strain lowered the structure's energy, so it came out mechanically unstable. These values are for it undistorted.", "In r²SCAN+rVV10, a gap as narrow as this crystal's is often half the real one, or less."]}, "run_times": {"this_property": ["HSE06 single point (9 atoms, 49 k-points): 46 s on 16 vCPUs (Intel Xeon).", "HSE06 DFPT permittivity and Born charges with their ground state (9 atoms, 49 k-points): 9.4 min on 32 vCPUs (Intel Xeon).", "Together these used 5.2 vCPU-hours."]}}